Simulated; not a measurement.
{"title": "On fluorinated α-Al₂O₃(0001), with 10.2 F per nm², SiCl₂(CH₃)₂ hands one Cl to one Al atom, and leaves with one of the surface's halogen atoms", "sort": "barrier of a ligand exchange", "process": "A model of a step in thermal atomic layer etching. Materials and reagents are varied systematically, so this pair needn't be a known or workable etch.", "equation": "F* + SiCl₂(CH₃)₂ → Cl* + SiFCl(CH₃)₂", "notation": "A star marks what is bound to the surface. Each gas is the one written molecule, though some would condense or form dimers, as those of Al and Ga do strongly.", "surface": "fluorinated α-Al₂O₃(0001), with 10.2 F per nm². The reacting atom is one of the top Al atoms, chosen for its bonds to F. It starts with 2 O and 2 F as neighbours, of which 1 F is terminal. Only paths that hand the ligand to that atom were searched.", "series": [{"series": "On fluorides and fluorinated surfaces, SiCl₂(CH₃)₂ hands one Cl to a metal atom, and leaves with one of the surface's halogen atoms", "what_changes": "the surface", "here": "fluorinated α-Al₂O₃(0001), with 10.2 F per nm²"}, {"series": "On surfaces of Al₂O₃ that end in a halide, SiCl₂(CH₃)₂ hands one Cl to a metal atom, and leaves with one of the surface's halogen atoms", "what_changes": "the face or the site", "here": "fluorinated α-Al₂O₃(0001), with 10.2 F per nm²"}, {"series": "On fluorinated α-Al₂O₃(0001), with 10.2 F per nm², a reagent hands one Cl to one Al atom, and leaves with one of the surface's halogen atoms", "what_changes": "the reagent", "here": "SiCl₂(CH₃)₂"}, {"series": "On fluorinated α-Al₂O₃(0001), with 10.2 F per nm², a compound of Si hands one Cl to one Al atom, and leaves with one of the surface's halogen atoms", "what_changes": "the ligands that stay", "here": "SiCl₂(CH₃)₂"}], "method": {"slab": "The slab was cut from the bulk crystal, with 4 Al–O₃–Al layers, of which the lowest is held. Some of the top layer's O were each exchanged for two F, at places that were sought with the learned potential PET-MAD and ranked in r²SCAN+rVV10. Its back has the same ending, which is held too. For this record DFT relaxed all but the 42 held atoms of the slab's 154 (Al₅₆O₇₀F₂₈), in a periodic cell of 12.58 by 12.58 Å at 120° (1.37 nm²) that is 27.5 Å high.", "dft": "Plane-wave PAW DFT, with a cutoff of 570 eV (around which the plane waves fade out), the Γ point alone, Gaussian smearing of 0.02 eV and a dipole correction. Each gas is one molecule in a box, at the same cutoff. Structures were converged on r²SCAN+rVV10's own forces, to 0.03 eV/Å unless a doubt says otherwise, by our optimiser, in which a learned potential only chooses the next point. Each energy is then a single point with a search for lower electronic states, magnetic ones included. The values in HSE06-D3(BJ), rev-vdW-DF2, RPBE and ωB97M-V are such single points on r²SCAN+rVV10's structures, and not those methods' own minima or saddles. RPBE has no dispersion term, so can put a state that dispersion binds, as it does a large adsorbed molecule, far too high.", "search": "Paths were searched with the potential PET-MAD (PET-MAD-S 1.6, learned from r²SCAN without spin), with D3(BJ) added. From 30 choices of reacting atoms it relaxed 224 poses with the bonds half made, tried to climb from 43 of them to saddles, and drove the bonds from 20 other starts, and found 25 paths, repeats included. The choices were of these sorts: Si goes to a terminal F of the same Al atom; Si goes to a terminal F that isn't bonded to that Al atom; Si goes to a bridging F of the same Al atom; Si goes to a bridging F that isn't bonded to that Al atom. 4 of the lowest paths were then tried in the DFT run that gave the path that was first chosen. Each saddle has a negative curvature in DFT, and was followed down on both sides. A lower path, or another reaction altogether, may exist. Any barrier between the gas and the path's start wasn't searched for in DFT. Where a path's products lie above its saddle, it was ranked mostly by their energy in the potential. The potential also searched for deeper bound states, from about 30 starts in which the ligand had already passed. DFT relaxed the adsorbed complex from a given start, which was a minimum of the path that was first chosen.", "zero_point_terms": "They are harmonic, from the vibrations of 16 atoms at and around the reacting bonds, with all the others held.", "warnings": "The optimiser's points go through the program's interface for dynamics, which can warn of a trajectory's energy whenever the search jumps to an unrelated structure. A real change of electronic state at a given structure shows against its single point, and is then listed as a doubt."}, "known_errors": ["This sort missed our check against the temperatures at which chlorosilanes begin to exchange Cl for F on fluoride powders, which tests only an order. Over 14 cases, the path's highest point over the free reagent in r²SCAN+rVV10 put 16 of 22 like pairs (73%) in the measured order, where the mark was 75% and chance gives 50%. No other reagent or sort of surface was tested. Si(CH₃)₄, which doesn't react, lay above SiCl₄ on 5 of the 5 fluorides that have both values, where the mark was 5 of 6. No single step's measured barrier was found.", "A search with twice the effort and another seed led DFT to a highest saddle or a product over 0.1 eV lower in 8 of 28 repeated cases (by up to 1.19 eV), and to another sort of outcome in 3. On bare oxides alone, it found a lower one in 4 of 7. A finer k-mesh changed 14 cases' energies by 0.003 eV on average (0.4% of their mean size), and by at most 0.01.", "Molecules and crystals passed our check of the changes between like cases, against measured or tabulated enthalpies, which include the vibrations that these energies lack. r²SCAN+rVV10's mean errors, with their shares of the enthalpies' mean size, were 0.17 eV (5%) for 19 sublimations of halides, 0.10 eV (9%) for 13 gaseous dimers and adducts, 0.31 eV (33%) for 9 gas reactions that each exchange two to four F for Cl (half of it from InF₃ alone) and 0.33 eV (35%) for 4 reactions that form gaseous acetylacetonates. In the first two groups its values mostly lie above the enthalpies. On r²SCAN+rVV10's structures the four shares were 4, 8, 50 and 52% in HSE06-D3(BJ); 11, 10, 39 and 46% in rev-vdW-DF2; 43, 42, 41 and 53% in RPBE; 4, 5, 35 and 24% in ωB97M-V.", "Energies are electronic ones, extrapolated to no smearing, with no zero-point, thermal or entropy terms and no spin–orbit coupling. They hold for this slab and coverage, and the slab's size wasn't varied for this case."], "reacting_bonds": {"site_and_mechanism": "Si goes to a terminal F of the same Al atom", "bonds_to_form": ["Cl156–Al144", "Si155–F153"], "bonds_to_break": ["Si155–Cl156"], "bonds_free_to_break_or_stay": ["F153–Al144"]}, "outcome": "One saddle was found on the path. This path's largest rise is from the path's end to the products apart. Off this path, a larger rise is the leaving molecule's desorption (with any later settling of the surface), after the exchange, from the most strongly bound state that a separate search found. ", "values": [{"quantity": "barrier", "definition": "The energy of the saddle less that of the adsorbed complex. The path itself starts 0.09 eV above the latter, and no barrier between those two was calculated.", "eV": {"r²SCAN+rVV10": 0.41, "HSE06-D3(BJ)": 0.44, "rev-vdW-DF2": 0.41, "RPBE": 0.54, "ωB97M-V": 0.41}, "agreement": "The slab's 4 methods with dispersion span 0.03 eV, or 7% of r²SCAN+rVV10's value.", "zero_point_term_to_add_eV": {"r²SCAN+rVV10": -0.01}}, {"quantity": "saddle's energy from the gas", "definition": "The energy of the saddle less that of the reactants apart. It's negative where the saddle lies below the gas's level.", "eV": {"r²SCAN+rVV10": -0.27, "HSE06-D3(BJ)": -0.28, "rev-vdW-DF2": -0.15, "RPBE": 0.76, "ωB97M-V": -0.29}, "agreement": "The slab's 4 methods with dispersion agree on the sign, and span 0.14 eV, or 52% of r²SCAN+rVV10's value. RPBE, without dispersion, has the opposite sign to r²SCAN+rVV10.", "zero_point_term_to_add_eV": {"r²SCAN+rVV10": 0.02}}, {"quantity": "reverse barrier", "definition": "The energy of the saddle less that of the path's end.", "eV": {"r²SCAN+rVV10": 0.72, "HSE06-D3(BJ)": 0.71, "rev-vdW-DF2": 0.62, "RPBE": 0.52, "ωB97M-V": 0.76}, "agreement": "The slab's 4 methods with dispersion span 0.14 eV, or 19% of r²SCAN+rVV10's value.", "zero_point_term_to_add_eV": {"r²SCAN+rVV10": -0.01}}, {"quantity": "largest rise", "definition": "Each method's own largest rise from one state to a later one, between the reactants and the products, among the path's states that it calculated. In r²SCAN+rVV10 it's from the path's end to the products apart.", "eV": {"r²SCAN+rVV10": 0.72, "HSE06-D3(BJ)": 0.7, "rev-vdW-DF2": 0.55, "RPBE": 0.76, "ωB97M-V": 0.77}, "agreement": "The slab's 4 methods with dispersion span 0.22 eV, or 31% of r²SCAN+rVV10's value.", "zero_point_term_to_add_eV": {"r²SCAN+rVV10": -0.03}}, {"quantity": "adsorption energy", "definition": "The energy of the adsorbed complex less that of the reactants apart. It's negative where the gas binds, before it reacts. Only places near the reacting sites were searched.", "eV": {"r²SCAN+rVV10": -0.68, "HSE06-D3(BJ)": -0.71, "rev-vdW-DF2": -0.56, "RPBE": 0.22, "ωB97M-V": -0.7}, "agreement": "The slab's 4 methods with dispersion agree on the sign, and span 0.15 eV, or 22% of r²SCAN+rVV10's value. RPBE, without dispersion, has the opposite sign to r²SCAN+rVV10.", "zero_point_term_to_add_eV": {"r²SCAN+rVV10": 0.02}}, {"quantity": "reaction energy", "definition": "The energy of the products apart less that of the reactants apart. It's negative where the step releases energy. The surface after was relaxed from this path's end, and may not be in its lowest form.", "eV": {"r²SCAN+rVV10": -0.27, "HSE06-D3(BJ)": -0.29, "rev-vdW-DF2": -0.22, "RPBE": -0.16, "ωB97M-V": -0.28}, "agreement": "The slab's 4 methods with dispersion agree on the sign, and span 0.07 eV, or 26% of r²SCAN+rVV10's value. RPBE, without dispersion, has the same sign as r²SCAN+rVV10.", "zero_point_term_to_add_eV": {"r²SCAN+rVV10": 0.0}}, {"quantity": "reaction energy before anything leaves", "definition": "The energy of the path's end less that of the reactants apart.", "eV": {"r²SCAN+rVV10": -0.99, "HSE06-D3(BJ)": -0.99, "rev-vdW-DF2": -0.77, "RPBE": 0.24, "ωB97M-V": -1.05}, "agreement": "The slab's 4 methods with dispersion agree on the sign, and span 0.28 eV, or 28% of r²SCAN+rVV10's value. RPBE, without dispersion, has the opposite sign to r²SCAN+rVV10.", "zero_point_term_to_add_eV": {"r²SCAN+rVV10": 0.03}}, {"quantity": "desorption energy of what leaves", "definition": "The energy of the products apart less that of the path's end. It includes the surface's relaxation afterwards, and no barrier to it was searched for.", "eV": {"r²SCAN+rVV10": 0.72, "HSE06-D3(BJ)": 0.7, "rev-vdW-DF2": 0.55, "RPBE": -0.39, "ωB97M-V": 0.77}, "agreement": "The slab's 4 methods with dispersion agree on the sign, and span 0.22 eV, or 31% of r²SCAN+rVV10's value. RPBE, without dispersion, has the opposite sign to r²SCAN+rVV10.", "zero_point_term_to_add_eV": {"r²SCAN+rVV10": -0.03}}, {"quantity": "energy of the deepest bound state that a separate search found", "definition": "From the reactants apart. The potential proposed it, and DFT relaxed it. The way into it wasn't calculated. In it the exchange is done, and the molecule that is to leave is still adsorbed. It has the bonds Al144–Cl156 2.07, Al145–F153 1.92, F153–Si155 1.72, Si155–Cl157 2.03, Si155–C158 1.83 and Si155–C162 1.83 Å.", "eV": {"r²SCAN+rVV10": -1.24, "HSE06-D3(BJ)": -1.23, "rev-vdW-DF2": -1.01, "RPBE": -0.12, "ωB97M-V": -1.26}, "agreement": "The slab's 4 methods with dispersion agree on the sign, and span 0.25 eV, or 20% of r²SCAN+rVV10's value. RPBE, without dispersion, has the same sign as r²SCAN+rVV10."}, {"quantity": "rise from that state", "definition": "The energy of the leaving gas and the surface after the step, less that state's. It is the leaving molecule's desorption (with any later settling of the surface), after the exchange, from the most strongly bound state that a separate search found. It matters only if the molecule reaches that state. The other values count from the path's own states.", "eV": {"r²SCAN+rVV10": 0.97, "HSE06-D3(BJ)": 0.94, "rev-vdW-DF2": 0.79, "RPBE": -0.04, "ωB97M-V": 0.98}, "agreement": "The slab's 4 methods with dispersion span 0.19 eV, or 20% of r²SCAN+rVV10's value. RPBE, without dispersion, has the opposite sign to r²SCAN+rVV10."}], "rate_constants": {"about": "log₁₀ of rates in s⁻¹ over one saddle at one site, by harmonic transition-state theory. Each takes its method's energies, and r²SCAN+rVV10's quantum vibrations of the atoms that the zero-point terms cover, with those under 50 cm⁻¹ raised to that. The spread is that of the methods with dispersion. It isn't the whole error, since tunnelling, other paths, anharmonic motion and the other atoms' entropy are left out. None is given where a barrier is too low for the theory, or from a molecule that the method binds by under 3kT. They haven't been checked against measurements, and aren't rates of growth or etching.", "tables": [{"of": "From the gas over the saddle. It's for a free site and an ideal gas at 1 Torr, and holds while adsorbed molecules mostly desorb again. None is given where they would mostly fill the site.", "rates": [{"celsius": 150, "log10_per_second": {"r²SCAN+rVV10": 2.8, "HSE06-D3(BJ)": 2.9, "rev-vdW-DF2": 1.4, "RPBE": -9.4, "ωB97M-V": 3.1}, "spread_in_decades": 1.7}, {"celsius": 250, "log10_per_second": {"r²SCAN+rVV10": 2.4, "HSE06-D3(BJ)": 2.4, "rev-vdW-DF2": 1.2, "RPBE": -7.5, "ωB97M-V": 2.6}, "spread_in_decades": 1.4}, {"celsius": 350, "log10_per_second": {"r²SCAN+rVV10": 2.1, "HSE06-D3(BJ)": 2.2, "rev-vdW-DF2": 1.1, "RPBE": -6.2, "ωB97M-V": 2.3}, "spread_in_decades": 1.2}]}, {"of": "From the adsorbed complex over the saddle. The molecule can desorb instead, so this doesn't rank gases by how readily they react. Another stretch of the step rises by more than this barrier, so the whole step can be slower.", "rates": [{"celsius": 150, "log10_per_second": {"r²SCAN+rVV10": 7.5, "HSE06-D3(BJ)": 7.3, "rev-vdW-DF2": 7.6, "RPBE": null, "ωB97M-V": 7.6}, "spread_in_decades": 0.3}, {"celsius": 250, "log10_per_second": {"r²SCAN+rVV10": 8.5, "HSE06-D3(BJ)": 8.3, "rev-vdW-DF2": 8.5, "RPBE": null, "ωB97M-V": 8.5}, "spread_in_decades": 0.2}, {"celsius": 350, "log10_per_second": {"r²SCAN+rVV10": 9.1, "HSE06-D3(BJ)": 8.9, "rev-vdW-DF2": 9.2, "RPBE": null, "ωB97M-V": 9.1}, "spread_in_decades": 0.3}]}, {"of": "Backwards from the path's end over the saddle. The molecule can desorb instead, so this doesn't rank gases by how readily they react.", "rates": [{"celsius": 150, "log10_per_second": {"r²SCAN+rVV10": 4.1, "HSE06-D3(BJ)": 4.3, "rev-vdW-DF2": 5.4, "RPBE": null, "ωB97M-V": 3.7}, "spread_in_decades": 1.7}, {"celsius": 250, "log10_per_second": {"r²SCAN+rVV10": 5.8, "HSE06-D3(BJ)": 5.9, "rev-vdW-DF2": 6.8, "RPBE": null, "ωB97M-V": 5.4}, "spread_in_decades": 1.4}, {"celsius": 350, "log10_per_second": {"r²SCAN+rVV10": 6.9, "HSE06-D3(BJ)": 7.0, "rev-vdW-DF2": 7.7, "RPBE": null, "ωB97M-V": 6.6}, "spread_in_decades": 1.1}]}]}, "states": {"about": "All of these are r²SCAN+rVV10's, unless a key names another method. An atom's number is its place in the cell, and a bonded neighbour is any atom within about 1.3 times the sum of the covalent radii, which at a saddle can be a mere contact. Energies count from the surface before the step, with any arriving gas far away. An imaginary wavenumber is from DFT's curvature along a direction that the optimiser's model gave, so its size is a lower limit. A slab's gap and edges are those of the whole thin slab at its k-points, surface states and underside included, so they aren't the material's own. Where a molecule has no bound empty level, its LUMO is a state of its box. The dipole is the whole cell's, and is positive where its positive end is on top. A bond is called parted once it's over a fifth longer than at first, so its atoms can still be bonded neighbours.", "in_order": [{"state": "the surface before the step", "is": "a minimum", "lengths_Å": {"F153–Al144": 1.63}, "bonded_neighbours_Å": {"Al144": "F153 1.63, F137 1.87, O130 1.75, O125 1.75", "F153": "Al144 1.63"}, "bader_charges_e": {"Al144": 2.6, "F153": -0.86}, "gap_eV": {"r²SCAN+rVV10": 6.53, "HSE06-D3(BJ)": 7.62}, "band_edges_from_the_vacuum_eV": {"r²SCAN+rVV10": {"highest_filled": -10.26, "lowest_empty": -3.73}, "HSE06-D3(BJ)": {"highest_filled": -11.18, "lowest_empty": -3.56}}, "dipole_e_Å": -0.01}, {"state": "the arriving gas", "is": "a molecule of SiC₂H₆Cl₂", "lengths_Å": {"Si155–Cl156": 2.06}, "bonded_neighbours_Å": {"Si155": "C158 1.85, C162 1.85, Cl156 2.06, Cl157 2.06", "Cl156": "Si155 2.06"}, "bader_charges_e": {"Si155": 2.97, "Cl156": -0.79}, "homo_lumo_gap_eV": {"r²SCAN+rVV10": 7.34, "HSE06-D3(BJ)": 7.61}}, {"state": "the adsorbed complex", "is": "a minimum off the path, the lowest that was found with the gas whole, which may lie at another site", "energy_eV": -0.68, "lengths_Å": {"Si155–Cl156": 2.18, "Cl156–Al144": 2.4, "Si155–F153": 2.95}, "bonded_neighbours_Å": {"Al144": "F153 1.67, F137 2.13, O130 1.77, O125 1.77, Cl156 2.40", "F153": "Al144 1.67", "Si155": "C162 1.84, C158 1.84, Cl157 2.04, Cl156 2.18", "Cl156": "Si155 2.18, Al144 2.40"}, "bader_charges_e": {"Al144": 2.59, "F153": -0.88, "Si155": 2.93, "Cl156": -0.8, "sum over the atoms from the gas": 0.06}, "gap_eV": {"r²SCAN+rVV10": 5.7, "HSE06-D3(BJ)": 6.52}, "dipole_e_Å": 0.91}, {"state": "the path's start", "is": "a minimum", "energy_eV": -0.59, "lengths_Å": {"Cl156–Al144": 2.3, "Si155–F153": 2.96, "Si155–Cl156": 2.22, "F153–Al144": 1.67}, "other_bonds_since_the_reactants": "F137–Al144 parted"}, {"state": "the saddle", "is": "a saddle", "energy_eV": -0.27, "lengths_Å": {"Cl156–Al144": 2.17, "Si155–F153": 1.98, "Si155–Cl156": 2.65, "F153–Al144": 1.77}, "angles_deg": {"Si155–Cl156–Al144": 85, "F153–Al144–Cl156": 84, "Cl156–Si155–F153": 68, "Al144–F153–Si155": 122}, "imaginary_wavenumber_per_cm": 119, "bonded_neighbours_Å": {"Al144": "O125 1.76, O130 1.76, F153 1.77, F137 2.26, Cl156 2.17", "F153": "Al144 1.77, Si155 1.98", "Si155": "C158 1.83, C162 1.83, F153 1.98, Cl157 2.08, Cl156 2.65", "Cl156": "Al144 2.17, Si155 2.65"}, "bader_charges_e": {"Al144": 2.58, "F153": -0.91, "Si155": 2.91, "Cl156": -0.76}, "gap_eV": {"r²SCAN+rVV10": 5.37, "HSE06-D3(BJ)": 6.23}, "dipole_e_Å": 0.76, "other_bonds_since_the_reactants": "F137–Al144 parted"}, {"state": "the path's end", "is": "a minimum", "energy_eV": -0.99, "lengths_Å": {"Cl156–Al144": 2.11, "Si155–F153": 1.72, "Si155–Cl156": 3.53, "F153–Al144": 1.94}, "bonded_neighbours_Å": {"Al144": "O125 1.77, O130 1.78, F153 1.94, F137 2.27, Cl156 2.11", "F153": "Si155 1.72, Al144 1.94", "Si155": "F153 1.72, C158 1.83, C162 1.84, Cl157 2.03", "Cl156": "Al144 2.11"}, "bader_charges_e": {"Al144": 2.57, "F153": -0.92, "Si155": 3.03, "Cl156": -0.8}, "gap_eV": {"r²SCAN+rVV10": 5.52, "HSE06-D3(BJ)": 6.37}, "dipole_e_Å": 1.02, "other_bonds_since_the_reactants": "F137–Al144 parted"}, {"state": "the surface after the step", "is": "a minimum", "lengths_Å": {"Cl156–Al144": 2.06}, "bonded_neighbours_Å": {"Al144": "O130 1.75, O125 1.76, F137 1.88, Cl156 2.06", "Cl156": "Al144 2.06"}, "bader_charges_e": {"Al144": 2.56, "Cl156": -0.81}, "gap_eV": {"r²SCAN+rVV10": 5.87, "HSE06-D3(BJ)": 6.73}, "band_edges_from_the_vacuum_eV": {"r²SCAN+rVV10": {"highest_filled": -9.49, "lowest_empty": -3.61}, "HSE06-D3(BJ)": {"highest_filled": -10.17, "lowest_empty": -3.44}}, "dipole_e_Å": 0.08}, {"state": "the leaving gas", "is": "a molecule of SiC₂H₆ClF", "lengths_Å": {"Si155–F153": 1.6}, "bonded_neighbours_Å": {"F153": "Si155 1.60", "Si155": "F153 1.60, C158 1.84, C162 1.84, Cl157 2.06"}, "bader_charges_e": {"F153": -0.87, "Si155": 3.08}, "homo_lumo_gap_eV": {"r²SCAN+rVV10": 7.41, "HSE06-D3(BJ)": 7.7}}]}, "structures": {"about": "Positions in Å of the reacting groups and the atoms that hold them, with the vacuum along +z. The minima and saddles are r²SCAN+rVV10's. The slab is periodic in its plane, so two bonded atoms may be printed a cell apart.", "the path's start": "O125 6.87 0.40 14.76; O130 4.07 -0.03 14.76; F137 5.07 2.66 14.68; Al144 5.43 0.47 15.76; F153 5.52 -0.69 16.96; Si155 5.06 1.12 19.26; Cl156 5.36 2.16 17.33; Cl157 4.92 2.76 20.46; C158 6.60 0.19 19.63; H159 6.58 -0.09 20.69; H160 6.66 -0.71 19.02; H161 7.48 0.80 19.47; C162 3.44 0.28 19.13; H163 2.67 0.98 18.80; H164 3.48 -0.57 18.44; H165 3.16 -0.09 20.12", "the saddle": "O125 6.87 0.41 14.76; O130 4.07 -0.03 14.77; F137 5.07 2.62 14.69; Al144 5.40 0.63 15.72; F153 5.56 -0.64 16.95; Si155 5.54 -0.25 18.88; Cl156 5.22 1.95 17.43; Cl157 5.16 1.08 20.44; C158 7.34 -0.61 18.97; H159 7.61 -0.78 20.02; H160 7.59 -1.49 18.38; H161 7.94 0.23 18.62; C162 4.22 -1.50 19.06; H163 3.26 -1.12 18.70; H164 4.47 -2.40 18.49; H165 4.10 -1.74 20.11", "the path's end": "O125 6.86 0.38 14.78; O130 4.08 -0.02 14.78; F137 5.07 2.62 14.65; Al144 5.41 0.67 15.75; F153 5.26 -0.82 16.99; Si155 4.86 -1.11 18.63; Cl156 5.64 2.07 17.32; Cl157 3.33 0.18 18.97; C158 6.40 -0.70 19.54; H159 6.28 -0.95 20.59; H160 7.22 -1.30 19.14; H161 6.65 0.35 19.45; C162 4.24 -2.83 18.82; H163 3.71 -3.19 17.94; H164 5.05 -3.52 19.04; H165 3.52 -2.84 19.64", "the deeper bound state": "O125 6.86 0.42 14.74; O130 4.07 -0.05 14.77; F137 5.04 2.56 14.81; Al144 5.36 0.86 15.53; Al145 0.90 2.27 15.70; F153 0.82 0.87 17.02; Si155 0.34 0.95 18.66; Cl156 5.34 1.14 17.58; Cl157 1.98 1.71 19.58; C158 0.03 -0.78 19.18; H159 -0.73 -1.24 18.54; H160 0.93 -1.39 19.16; H161 -0.37 -0.75 20.20; C162 -1.12 2.06 18.73; H163 -1.55 1.99 19.73; H164 -0.86 3.10 18.53; H165 -1.88 1.72 18.03"}, "run_times": ["search for a molecule's low forms with the learned potential OrbMol-v2, 2 runs (11 atoms): 19 s each on 8 vCPUs (AMD EPYC).", "search for the step's paths with the learned potential PET-MAD and D3(BJ) (165 atoms): 6,355 s on 16 vCPUs (AMD EPYC).", "r²SCAN+rVV10 relaxation, with the learned potential PET-MAD choosing the steps, 15 runs (154 to 165 atoms): 68 to 790 s each on 16 vCPUs (AMD EPYC, Intel Xeon, Intel Xeon 6975P-C).", "r²SCAN+rVV10 single point, with a search for lower electronic states, 19 runs (154 to 165 atoms): 58 to 669 s each on 16 vCPUs (AMD EPYC, AMD EPYC 9755, Intel Xeon, Intel Xeon 6975P-C).", "r²SCAN+rVV10 relaxation of a molecule in the DFT code, with the learned potential PET-MAD choosing the steps, 3 runs (11 atoms): 19 to 47 s each on 8 vCPUs (AMD EPYC, Intel Xeon).", "r²SCAN+rVV10 single point of a molecule in the DFT code, with a search for lower electronic states, 5 runs (11 atoms): 28 to 47 s each on 8 vCPUs (AMD EPYC, Intel Xeon).", "r²SCAN+rVV10 search for saddles and their ends in the DFT code, with the learned potential PET-MAD choosing the steps (165 atoms): 879 s on 16 vCPUs (AMD EPYC).", "rev-vdW-DF2 single point of a molecule in the DFT code, with a search for lower electronic states, 4 runs (11 atoms): 21 to 32 s each on 8 vCPUs (AMD EPYC).", "RPBE single point of a molecule in the DFT code, with a search for lower electronic states, 4 runs (11 atoms): 11 to 16 s each on 8 vCPUs (AMD EPYC).", "HSE06-D3(BJ) single point of a molecule in the DFT code, with a search for lower electronic states, 4 runs (11 atoms): 25 to 34 s each on 8 vCPUs (AMD EPYC).", "ωB97M-V single point of a molecule in the DFT code, with a search for lower electronic states, 2 runs (11 atoms): 68 to 112 s each on 8 vCPUs (AMD EPYC).", "rev-vdW-DF2 single point, with a search for lower electronic states, 4 runs (154 to 165 atoms): 49 to 64 s each on 16 vCPUs (AMD EPYC, Intel Xeon).", "RPBE single point, with a search for lower electronic states, 4 runs (154 to 165 atoms): 25 to 48 s each on 16 vCPUs (AMD EPYC).", "HSE06-D3(BJ) single point, with a search for lower electronic states, 3 runs (154 atoms): 13 to 18 s each on one H200.", "ωB97M-V single point, with a search for lower electronic states, 3 runs (154 atoms): 22 to 31 s each on one H200.", "rev-vdW-DF2 single points on 4 structures in the DFT code, with a search for lower electronic states (165 atoms): 304 s on 16 vCPUs (AMD EPYC).", "RPBE single points on 4 structures in the DFT code, with a search for lower electronic states (165 atoms): 315 s on 16 vCPUs (Intel Xeon).", "HSE06-D3(BJ) single points on 4 structures in the DFT code, with a search for lower electronic states (165 atoms): 3,370 s on 16 vCPUs (Intel Xeon).", "ωB97M-V single points on 4 structures in the DFT code, with a search for lower electronic states (165 atoms): 3,678 s on 16 vCPUs (Intel Xeon).", "r²SCAN+rVV10 force constants by finite differences in the DFT code, 8 runs (154 to 165 atoms): 257 to 1,603 s each on 16 vCPUs (AMD EPYC, Intel Xeon 6975P-C).", "r²SCAN+rVV10 force constants by finite differences in the DFT code, 2 runs (11 atoms): 260 to 350 s each on 8 vCPUs (AMD EPYC).", "search for bound states with the learned potential PET-MAD and D3(BJ), 2 runs (165 atoms): 378 to 391 s each on 16 vCPUs (Intel Xeon).", "HSE06-D3(BJ) single point, with a search for lower electronic states (165 atoms): 21 s on one H100.", "ωB97M-V single point, with a search for lower electronic states (165 atoms): 35 s on one H100.", "r²SCAN+rVV10 search for a saddle and its ends in the DFT code, with the learned potential PET-MAD choosing the steps (165 atoms): 713 s on 16 vCPUs (Intel Xeon).", "rev-vdW-DF2 single points on 3 structures in the DFT code, with a search for lower electronic states (165 atoms): 283 s on 16 vCPUs (Intel Xeon 6975P-C).", "RPBE single points on 3 structures in the DFT code, with a search for lower electronic states (165 atoms): 146 s on 16 vCPUs (Intel Xeon 6975P-C).", "HSE06-D3(BJ) single points on 3 structures in the DFT code, with a search for lower electronic states (165 atoms): 55 s on one H100.", "ωB97M-V single points on 3 structures in the DFT code, with a search for lower electronic states (165 atoms): 108 s on one H100.", "search for low forms with the learned potential PET-MAD and D3(BJ) (154 atoms): 2,393 s on 16 vCPUs (AMD EPYC).", "r²SCAN+rVV10 relaxation of a molecule in the DFT code, with the learned potential OrbMol-v2 choosing the steps, 2 runs (11 atoms): 19 to 20 s each on 16 vCPUs (AMD EPYC).", "a run of the DFT code that needed more memory, 2 runs (11 atoms): 52 to 53 s each on 8 vCPUs (AMD EPYC).", "ωB97M-V single point of a molecule in the DFT code, with a search for lower electronic states, 2 runs (11 atoms): 19 to 21 s each on one H200."]}